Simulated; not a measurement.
{"formula": "K3VBr6", "space_group": "R-3c", "property": "relaxed structure and formation energy", "method": {"name": "r²SCAN+U+rVV10 (U = 1 eV on V)", "program": "dft", "known_error": "On oxides and halides with a U in our tests, it missed measured formation enthalpies by 0.03 eV per atom and volumes by 2% on average. Its competing phases and elements may have used any of our builds. Put on one zero, their energies agreed within 0.13 meV per atom in nine of ten, but about one magnetic run in fifty ended in another state."}, "notes": ["A learned potential took the relaxation's first steps, and DFT finished it. No distortion of lower symmetry was looked for, except any that an order of spins or orbitals brings, so the crystal may be unstable against one.", "The hull is built from a list of measured and predicted phases of these elements, in the same method. Most of those were relaxed by a learned potential and then loosely by DFT, which in a few left the potential's cell as it was.", "The energies of the metals with a U, and of O₂, F₂ and Cl₂, each have a shift that is fitted to measured formation enthalpies.", "The formation energy is relative to bcc K, V's fitted energy and solid Br₂.", "In our tests on five chlorides and bromides, the gap in r²SCAN with a U was up to 1.5 eV too narrow.", "r²SCAN+U+rVV10 can choose the wrong magnetic order, or give one to a crystal that really has none."], "caution": "Some of these results are doubtful; see the notes after them.", "values": {"formation_energy_eV_per_atom": -1.616, "energy_above_hull_meV_per_atom": 0, "band_gap_eV": 1.63, "gap_is_direct": true, "least_direct_gap_eV": 1.63, "density_g_per_cm3": 3.37, "volume_Å3_per_atom": 31.91, "magnetic_order": "antiferromagnetic", "kind_of_order_is_decided_in_this_method": false, "net_moment_μB_per_formula_unit": 0.0, "dimensions_of_bonding": 3, "is_polar": false, "nearest_neighbours_Å": {"V–Br": 2.57, "K–Br": 3.25}, "neighbours": {"K": "8 Br at 3.25 to 3.44 Å", "V": "6 Br at 2.57 Å [VBr₆ octahedron]", "Br": "1 V at 2.57 Å and 4 K at 3.25 to 3.44 Å"}, "lowest_mixture_of_other_formulas": [{"formula": "K3V2Br9", "space_group": "P6_3/m", "share_of_atoms": 0.7, "formation_energy_eV_per_atom": -1.456, "structure_is_by_analogy": true}, {"formula": "KBr", "space_group": "Fm-3m", "share_of_atoms": 0.3, "formation_energy_eV_per_atom": -1.979, "structure_is_from": "the Materials Project"}], "energy_above_that_mixture_meV_per_atom": -3}, "structure": {"cell": {"a": 12.399, "c": 14.382}, "sites": [["K", "18e", 0.3774, 0, 0.25], ["V", "6b", 0, 0, 0], ["Br", "36f", 0.0291, 0.1806, 0.3957]], "relaxed_in": "r²SCAN+U+rVV10 (U = 1 eV on V)", "before_relaxation": {"source": "a guess, made by putting other elements into another crystal's structure, and relaxing or resizing it with learned potentials", "space_group": "R-3c", "cell": {"a": 12.275, "c": 15.607}, "sites": [["K", "18e", 0.3677, 0, 0.25], ["V", "6b", 0, 0, 0], ["Br", "36f", 0.0269, 0.1816, 0.4044]]}}, "notes_on_the_results": {"notes": ["An estimate puts this formula's other structure higher. It rests on a stored DFT result in the DFT code's r²SCAN+U, shifted by a fit to the scale of the DFT code's r²SCAN+U+rVV10. Only the shift depends on a structure that a learned potential relaxed.", "The magnetic order is undecided, since the lowest states are too close to rank with confidence. The spins lie 7.2 Å or more apart and hardly couple, so they would be paramagnetic at all but the lowest temperatures.", "The gap depends on the order: in r²SCAN+U+rVV10 and on the same k-points, another state, with a net moment of 2.0 μB per formula unit, has a gap that is 0.12 eV narrower.", "Occupations of the d shells' natural orbitals, out of 1 for each spin, with U = 1 eV on V: V, majority 1.00 × 2, 0.31 × 2, 0.13 and minority 0.24 × 2, 0.08, 0.06 × 2.", "The electrons with a U may settle in several states, and this is the lowest that a search found in this cell.", "The band gap is direct, at the zone-boundary point k = (0, 1, 0.5). The valence bands are as high at a point near k = (0.06, 0.78, 0.11), to within 0.01 eV. Here k is in the reciprocal axes of the conventional cell."]}, "run_times": {"relaxation_and_ground_state": ["The learned potential PET-OMat, first guess at the structure, which DFT may not use (20 atoms): 7 s on 4 vCPUs (AMD EPYC).", "r²SCAN+U+rVV10 single point, 15 runs (spin-polarised): from 4 s (20 atoms, 3×3×3 k-mesh, light settings) to 54 s (20 atoms, 3×3×3 k-mesh) on 16 vCPUs, summing to 4.2 min.", "r²SCAN+U+rVV10 single point (20 atoms, 16 k-points, spin-polarised, light settings): 28 s on 4 vCPUs (Intel Xeon).", "r²SCAN+U+rVV10 search for the lowest filling of the orbitals, 2 runs (20 atoms, 4 k-points, spin-polarised, light settings): 28 s to 2.4 min each on 4 vCPUs (Intel Xeon).", "r²SCAN+U+rVV10 relaxation, 4 runs (20 atoms, 3×3×3 k-mesh, spin-polarised): from 8 s to 19 s (both of those: 2 steps) on 16 vCPUs, summing to 50 s.", "r²SCAN+U+rVV10 single point (20 atoms, 3×3×3 k-mesh, light settings): 40 s on 4 vCPUs (Intel Xeon).", "r²SCAN+U+rVV10 single point with band energies, 3 runs (20 atoms, 80 k-points, spin-polarised): from 22 s (bands at 36 k-points) to 58 s (bands at 62 k-points) on 16 vCPUs, summing to 1.9 min.", "Together these used 2.1 vCPU-hours."]}}